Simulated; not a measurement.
{"formula": "HgAt3", "space_group": "C2", "property": "electric field gradients and quadrupole couplings", "method": {"name": "r²SCAN+rVV10", "program": "dft", "known_error": "These runs use's own PAW data, which differ from the ground state's."}, "notes": ["The gradients are for atoms at rest. Vzz is the tensor's principal value of largest size. A coupling is the size of eQVzz/h, for the isotope's tabulated quadrupole moment Q (Stone, IAEA, INDC(NDS)-0833, 2021). A site's number counts its element's sites in the structure's order.", "Spin–orbit coupling is left out, which can move the gradients at and beside Hg and At. In our tests it moved some heavy elements' by next to nothing, and Bi's in Bi₂Se₃ by over half.", "The remaining notes are on the crystal's structure and ground state.", "Nearly all the compounds of At from which the hull is built are copies of like elements' compounds, so a missing competing phase is likelier than usual.", "Spin–orbit coupling, left out unless a result names it, is strong in At. In our r²SCAN tests it raised four astatides' formation energies by 0.2 eV per At atom, lowered KAtF₄'s by as much, and narrowed the astatides' gaps by up to 0.9 eV.", "The ground state's two gaps alone don't show whether spin–orbit coupling has inverted the bands.", "Without spin–orbit coupling, a narrow gap in r²SCAN+rVV10 of a compound of Sb, Te, Hg or Tl can be too wide as well as too narrow.", "With spin–orbit coupling a gap in r²SCAN+rVV10 is usually too narrow, unless the bands are inverted, so it needn't be nearer the real one than the gap without."], "values": {"sites": {"Hg": {"Vzz_1e21_V_per_m2": 9.44, "asymmetry": 0.58, "Vzz_axis": "at 66° to its shortest bond (to At)", "isotope": "201Hg", "quadrupole_coupling_size_MHz": 88.3, "highest_NQR_line_MHz": 46.6}, "At1": {"Vzz_1e21_V_per_m2": -117, "asymmetry": 0.01}, "At2": {"Vzz_1e21_V_per_m2": 298, "asymmetry": 0.05}, "At3": {"Vzz_1e21_V_per_m2": -109, "asymmetry": 0.26}, "At4": {"Vzz_1e21_V_per_m2": -127, "asymmetry": 0.57}}}, "structure": {"cell": {"a": 12.773, "b": 7.024, "c": 8.715, "beta": 117.83}, "sites": [["Hg", "4c", 0.1827, 0, 0.0771], ["At", "2a", 0, 0.7156, 0], ["At", "2b", 0, 0.7552, 0.5], ["At", "4c", 0.1077, 0.2564, 0.7828], ["At", "4c", 0.2285, 0.2654, 0.363]], "relaxed_in": "r²SCAN+rVV10", "starting_structure": "a guess, made by putting other elements into another crystal's structure, with its cell estimated from like compounds, by learned potentials and a fit to DFT's volumes"}, "ground_state": {"method": "r²SCAN+rVV10", "program": "dft", "energy_above_hull_meV_per_atom": 3, "magnetic_order": "none"}, "notes_on_the_results": {"notes": ["We haven't compared a gradient at Hg, At1, At2, At3 and At4 with measurement, so the known error doesn't cover it."]}, "run_times": {"this_property": ["r²SCAN+rVV10 single point with electric field gradients (8 atoms, 120 k-points): 56 s on 4 vCPUs (Intel Xeon)."]}}